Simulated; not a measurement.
{"formula": "Zr6Pd5Zn", "space_group": "P-1", "property": "relaxed structure and formation energy", "method": {"name": "r²SCAN", "program": "dft", "known_error": "On alloys and other crystals with few anions or none in our tests, it missed measured formation enthalpies by 0.05 eV per atom and volumes by 1.5% on average. Its competing phases and elements may have used any of our builds. Put on one zero, their energies agreed within 0.13 meV per atom in nine of ten, but about one magnetic run in fifty ended in another state."}, "notes": ["A learned potential took the relaxation's first steps, and DFT finished it. No distortion of lower symmetry was looked for, except any that an order of spins or orbitals brings, so the crystal may be unstable against one.", "The hull is built from a list of measured and predicted phases of these elements, in the same method. Most of those were relaxed by a learned potential and then loosely by DFT, which in a few left the potential's cell as it was.", "In our tests the cohesive energies of 22 transition metals missed by 0.4 eV per atom on average, and a compound carries its elements' errors in proportion.", "The states at the Fermi level are averaged over about 0.1 eV.", "A label such as Zr1 counts that element's sites, in the structure's order.", "The formation energy is relative to ω-Zr (lower in r²SCAN than its usual form), fcc Pd (ferromagnetic in r²SCAN, unlike the real metal; the moments lower that metal by about 10 meV per Pd atom) and hcp Zn.", "Our list of phases has no other structure of this formula, so none was compared.", "r²SCAN can give a metal moments that are too large, or that the real one lacks, and can choose the wrong order."], "structure": {"cell": {"a": 4.813, "b": 6.898, "c": 7.886, "alpha": 115.45, "beta": 106.39, "gamma": 90.71}, "sites": [["Zr", "2i", 0.1919, 0.4352, 0.3588], ["Zr", "2i", 0.2065, 0.923, 0.3255], ["Zr", "2i", 0.4899, 0.7309, 0.9577], ["Pd", "1a", 0, 0, 0], ["Pd", "2i", 0.2715, 0.871, 0.6713], ["Pd", "2i", 0.2778, 0.3034, 0.6889], ["Zn", "1c", 0, 0.5, 0]], "relaxed_in": "r²SCAN", "before_relaxation": {"source": "a calculated one from the Alexandria database", "space_group": "P-1", "cell": {"a": 4.8, "b": 6.954, "c": 7.915, "alpha": 115.79, "beta": 105.35, "gamma": 90.34}, "sites": [["Zr", "2i", 0.1836, 0.4323, 0.3567], ["Zr", "2i", 0.2031, 0.9212, 0.3247], ["Zr", "2i", 0.4919, 0.7326, 0.9607], ["Pd", "1a", 0, 0, 0], ["Pd", "2i", 0.2813, 0.8668, 0.6689], ["Pd", "2i", 0.2824, 0.3051, 0.6872], ["Zn", "1c", 0, 0.5, 0]]}}, "values": {"formation_energy_eV_per_atom": -0.559, "energy_above_hull_meV_per_atom": 61, "cohesive_energy_eV_per_atom": 5.24, "band_gap_eV": 0.0, "states_at_fermi_level_per_eV_per_atom": 0.76, "unenhanced_sommerfeld_coefficient_mJ_per_K2_per_mol_of_atoms": 1.78, "density_g_per_cm3": 8.48, "volume_Å3_per_atom": 18.68, "magnetic_order": "antiferromagnetic", "kind_of_order_is_decided_in_this_method": true, "net_moment_μB_per_formula_unit": 0.0, "dimensions_of_bonding": 3, "is_polar": false, "nearest_neighbours_Å": {"Zr–Pd": 2.72, "Zr–Zn": 2.85}, "neighbours": {"Zr1": "7 Pd at 2.89 to 3.35 Å, 1 Zn at 2.95 Å and 6 Zr at 3.01 to 3.49 Å", "Zr2": "7 Pd at 2.72 to 2.95 Å, 1 Zn at 2.85 Å and 4 Zr at 3.12 to 3.49 Å", "Zr3": "6 Pd at 2.75 to 3.02 Å, 2 Zn at 2.96 and 3.00 Å and 6 Zr at 3.10 to 3.61 Å", "Pd1": "8 Zr at 2.76 to 3.02 Å and 2 Pd at 3.03 Å", "Pd2": "8 Zr (7 at 2.72 to 2.94 and 1 at 3.35 Å) and 3 Pd (1 at 2.93, 1 at 3.03 and 1 at 3.04 Å)", "Pd3": "8 Zr at 2.74 to 3.30 Å, 2 Pd at 2.93 and 3.04 Å and 1 Zn at 2.95 Å", "Zn": "8 Zr at 2.85 to 3.00 Å and 2 Pd at 2.95 Å"}, "lowest_mixture_of_other_formulas": [{"formula": "ZrPd", "space_group": "Cmcm", "share_of_atoms": 0.833, "formation_energy_eV_per_atom": -0.68, "structure_is_from": "the Materials Project"}, {"formula": "ZrZn", "space_group": "Pm-3m", "share_of_atoms": 0.167, "formation_energy_eV_per_atom": -0.322, "structure_is_from": "the Materials Project"}], "energy_above_that_mixture_meV_per_atom": 61}, "run_times": {"relaxation_and_ground_state": ["The learned potential PET-MAD, first guess at the structure, which DFT may not use (12 atoms): 9 s on 4 vCPUs (Intel Xeon).", "r²SCAN single point (12 atoms, 45 k-points, spin-polarised): 55 s on 4 vCPUs (Intel Xeon).", "r²SCAN single point, 20 runs: from 11 s (12 atoms, 180 k-points, spin-polarised, light settings) to 3.4 min (24 atoms, 245 k-points, spin-polarised) on 16 vCPUs, summing to 24 min.", "r²SCAN relaxation, 2 runs (spin-polarised): 2.9 min (12 atoms, 200 k-points, 9 steps) and 5.1 min (24 atoms, 100 k-points, 5 steps) on 16 vCPUs (Intel Xeon).", "r²SCAN single point, 6 runs (spin-polarised, light settings): from 67 s (24 atoms, 90 k-points) to 7.0 min (12 atoms, 180 k-points) on 16 vCPUs, summing to 23 min.", "r²SCAN single point with band energies (24 atoms, 245 k-points, bands at 304 k-points, spin-polarised): 2.5 min on 16 vCPUs (AMD EPYC).", "Together these used 15 vCPU-hours."]}}